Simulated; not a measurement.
{"formula": "Na2B8O13", "space_group": "P2_1/c", "property": "relaxed structure and ground state", "method": {"name": "r²SCAN0", "program": "dft", "in_general": "The crystal is relaxed with density functional theory in a plane-wave PAW code, using r²SCAN0, a hybrid of r²SCAN with a quarter of exact exchange, with spin. DFT starts from a learned potential's guess (PET-MAD or PET-OMat) where that lies near the starting structure, and from the starting structure too where the guess goes far. A few collinear magnetic orders are tried wherever a moment survives, and the relaxation keeps the starting symmetry unless such an order lowers it. All this is at 0 K, for perfectly ordered crystals, without zero-point energy, spin–orbit coupling, a Hubbard U or long-range dispersion forces. Here r²SCAN relaxes each crystal first and searches its magnetic orders. r²SCAN0 then relaxes it again on a coarser k-mesh, and its energy is corrected to the usual mesh by the change that r²SCAN shows between the two. In HSE06, where we tested it, that leaves an error of about 2 meV per atom in an insulator, and up to 20 in a metal. Where both functionals give a crystal no moments and a gap of over 0.15 eV, and r²SCAN shows that the coarser mesh displaces its structure, that is corrected in the same way."}, "structure": {"cell": {"a": 8.349, "b": 17.709, "c": 6.473, "beta": 97.57}, "sites": [["Na", "4e", 0.0246, 0.1354, 0.4027], ["Na", "4e", 0.4243, 0.5999, 0.4557], ["B", "4e", 0.0228, 0.6728, 0.5182], ["B", "4e", 0.186, 0.0818, 0.9271], ["B", "4e", 0.196, 0.0119, 0.5811], ["B", "4e", 0.2305, 0.2171, 0.9111], ["B", "4e", 0.2593, 0.5059, 0.7329], ["B", "4e", 0.2601, 0.7461, 0.9647], ["B", "4e", 0.313, 0.6088, 0.9883], ["B", "4e", 0.4729, 0.2022, 0.4404], ["O", "4e", 0.038, 0.1036, 0.0127], ["O", "4e", 0.0663, 0.23, 0.9082], ["O", "4e", 0.1416, 0.0627, 0.7088], ["O", "4e", 0.169, 0.6895, 0.4546], ["O", "4e", 0.1875, 0.0349, 0.3759], ["O", "4e", 0.2024, 0.6757, 0.9583], ["O", "4e", 0.247, 0.5587, 0.134], ["O", "4e", 0.2738, 0.0214, 0.0416], ["O", "4e", 0.2951, 0.1485, 0.932], ["O", "4e", 0.3127, 0.2172, 0.391], ["O", "4e", 0.3258, 0.5741, 0.7887], ["O", "4e", 0.424, 0.7404, 0.4825], ["O", "4e", 0.4714, 0.6328, 0.0871]], "relaxed_in": "r²SCAN0", "starting_structure": "a measured one from the Crystallography Open Database", "before_relaxation": {"space_group": "P2_1/c", "cell": {"a": 8.429, "b": 17.796, "c": 6.542, "beta": 96.49}, "sites": [["Na", "4e", 0.0367, 0.1374, 0.4181], ["Na", "4e", 0.4234, 0.5994, 0.459], ["B", "4e", 0.0231, 0.6733, 0.5148], ["B", "4e", 0.1859, 0.0818, 0.9384], ["B", "4e", 0.199, 0.0115, 0.5938], ["B", "4e", 0.2327, 0.216, 0.9183], ["B", "4e", 0.2561, 0.5058, 0.7429], ["B", "4e", 0.2626, 0.7448, 0.9731], ["B", "4e", 0.3181, 0.6079, 0.9918], ["B", "4e", 0.4724, 0.2023, 0.4463], ["O", "4e", 0.0363, 0.1046, 0.0232], ["O", "4e", 0.0693, 0.2287, 0.9068], ["O", "4e", 0.1474, 0.0622, 0.7236], ["O", "4e", 0.171, 0.691, 0.4608], ["O", "4e", 0.1824, 0.0334, 0.3888], ["O", "4e", 0.2062, 0.6745, 0.969], ["O", "4e", 0.2563, 0.5578, 0.1435], ["O", "4e", 0.2702, 0.0218, 0.0526], ["O", "4e", 0.2964, 0.148, 0.9417], ["O", "4e", 0.3143, 0.2179, 0.403], ["O", "4e", 0.3257, 0.573, 0.7921], ["O", "4e", 0.4237, 0.7405, 0.4891], ["O", "4e", 0.4761, 0.6324, 0.0766]]}}, "values": {"volume_Å3_per_atom": 10.31, "density_g_per_cm3": 2.38, "formation_energy_eV_per_atom": -2.617, "band_gap_eV": 8.46, "least_direct_gap_eV": 8.46, "magnetic_order": "none"}, "measured": ["The calculation began from the structure of COD 8103738 (Zeitschrift fuer Kristallographie (149,1979-) 217 444 2002)."], "notes_on_the_results": {"notes": ["Relaxed Na₂B₈O₁₃: space group P2_1/c, 92 atoms in the primitive cell, 10.31 Å³ per atom, 2.38 g/cm³", "Neighbours: Na1 has 8 O at 2.26 to 2.82 Å. Na2 has 8 O at 2.45 to 2.88 Å. B1, B3, B4, B5, B6 and B8 have 3 O at 1.33 to 1.39 Å. B2 and B7 have 4 O at 1.45 to 1.50 Å. O1, O2, O3, O11, O12 and O13 have 2 B at 1.33 to 1.47 Å (117 to 134° apart) and 1 Na at 2.41 to 2.60 Å. O4, O7 and O8 have 2 B at 1.35 to 1.46 Å (122 to 133° apart) and 2 Na at 2.50 to 2.88 Å. O5 has 2 B at 1.37 and 1.38 Å (121° apart) and 1 Na at 2.26 Å. O6 and O9 have 2 B (1 at 1.33 and 1 at 1.49 to 1.50 Å) (119 to 121° apart) and 1 Na at 2.32 to 2.51 Å. O10 has 2 B at 1.36 and 1.37 Å (129° apart) and 1 Na at 2.82 Å. The shortest Na–B distance is 2.78 Å and Na–Na 3.77 Å.", "Formation energy: −2.617 eV per atom, from bcc Na (space group Im-3m), α-rhombohedral B (space group R-3m) and O₂ molecules.", "Magnetism: no moments.", "r²SCAN had relaxed the crystal to 10.45 Å³ per atom.", "Band gap (r²SCAN0): 8.46 eV, direct, at Γ. On this structure r²SCAN's gap is 6.24 eV, and direct."]}, "run_times": {"this_calculation": ["The learned potential PET-MAD, first guess at the structure, which DFT may not use (92 atoms): 47 s on 4 vCPUs (AMD EPYC).", "r²SCAN single point, 4 runs (92 atoms): from 11 s (6 k-points) to 42 s (12 k-points, spin-polarised) on 16 vCPUs, summing to 1.9 min.", "r²SCAN relaxation (92 atoms, 12 k-points, 7 steps): 67 s on 16 vCPUs (Intel Xeon).", "r²SCAN0 relaxation (92 atoms, 6 k-points, 8 steps): 2.7 min on 32 vCPUs (Intel Xeon).", "r²SCAN single point with band energies, 2 runs (92 atoms, 12 k-points): 34 s (bands at 5 k-points) and 60 s (bands at 42 k-points) on 16 vCPUs (Intel Xeon).", "r²SCAN0 single point (92 atoms, 6 k-points): 35 s on 32 vCPUs (Intel Xeon).", "Together these used 3.0 vCPU-hours."]}}